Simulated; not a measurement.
{"formula": "KI", "space_group": "Fm-3m", "property": "relaxed structure and ground state", "method": {"name": "optB88-vdW", "program": "VASP 6.6.1", "in_general": "The crystal is relaxed with density functional theory in VASP, a plane-wave PAW code, using optB88-vdW, a nonlocal van der Waals functional, with spin. DFT starts from a learned potential's guess (PET-MAD or PET-OMat) where that lies near the starting structure, and from the starting structure too where the guess goes far. A few collinear magnetic orders are tried wherever a moment survives, and the relaxation keeps the starting symmetry unless such an order lowers it. All this is at 0 K, for perfectly ordered crystals, without zero-point energy, spin–orbit coupling or a Hubbard U. VASP gives the energies, forces and stresses, and our own optimiser moves the atoms and the cell, with the stress corrected for the finite cutoff.", "caveats": ["Spin–orbit coupling, which is left out, may narrow this gap. In our tests on 207 iodides, pooled over methods from PBE and r²SCAN to hybrids and G₀W₀, it took 0.2 eV off the gap in the median, and up to 0.5."]}, "values": {"volume_Å3_per_atom": 43.19, "density_g_per_cm3": 3.19, "formation_energy_eV_per_atom": -1.587, "band_gap_eV": 3.92, "least_direct_gap_eV": 3.92, "magnetic_order": "none"}, "structure": {"cell": {"a": 7.017}, "sites": [["K", "4a", 0, 0, 0], ["I", "4b", 0.5, 0.5, 0.5]], "relaxed_in": "optB88-vdW", "starting_structure": "a measured one from the Crystallography Open Database", "before_relaxation": {"space_group": "Fm-3m", "cell": {"a": 7.049}, "sites": [["K", "4a", 0, 0, 0], ["I", "4b", 0.5, 0.5, 0.5]]}}, "measured": ["Measured at an unlisted temperature: a = 7.066 Å (Wyckoff, Crystal Structures, volume 1, 1963; COD 9008654). The relaxed volume is 2.1% smaller.", "The calculation began from the structure of COD 9009735 (the Crystallography Open Database).", "That cell is probably in kX units, and so 0.2% too short, which makes its volume 0.6% too small."], "notes_on_the_results": {"notes": ["Relaxed KI: space group Fm-3m, 2 atoms in the primitive cell, 43.19 Å³ per atom, 3.19 g/cm³", "Neighbours: K has 6 I at 3.51 Å [KI₆ octahedron]. I has 6 K at 3.51 Å.", "Formation energy: −1.587 eV per atom, from bcc K (space group Im-3m) and solid I₂ (space group Cmce).", "Magnetism: no moments survive from a start with parallel spins.", "Band gap (optB88-vdW): 3.92 eV, direct, at Γ. Spin–orbit coupling, which is left out, may narrow this gap. In our tests on 207 iodides, pooled over methods from PBE and r²SCAN to hybrids and G₀W₀, it took 0.2 eV off the gap in the median, and up to 0.5."]}, "run_times": {"this_calculation": ["VASP, optB88-vdW single point (2 atoms, 4×4×4 k-mesh, spin-polarised, light settings): 15 s on 16 vCPUs (Intel Xeon).", "The learned potential PET-OMat, finite-difference Hessian to precondition DFT's relaxation, 2 runs (2 atoms): 11 s each on 4 vCPUs (AMD EPYC).", "VASP, optB88-vdW relaxation, 2 runs (2 atoms): 30 s (4×4×4 k-mesh, 4 steps) and 34 s (6×6×6 k-mesh, 3 steps) on 16 vCPUs (AMD EPYC).", "VASP, optB88-vdW single point with band energies (2 atoms, 5×5×5 k-mesh, bands at 49 k-points): 19 s on 16 vCPUs (AMD EPYC).", "Together these used 28 vCPU-minutes."]}}